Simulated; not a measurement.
{"material": "amorphous SiO₂/largely crystalline HfO₂ with an oxide layer of 50% Ca and 50% Po", "family": "dipole layers between amorphous silica and largely crystalline hafnia", "design": {"dopant": "Ca", "codopant": "Po", "share": 50}, "added_cations_1e14_per_cm2": {"Ca": 3.63, "Po": 3.63}, "method": "Learned potentials made this structure. NEP89 quenched the two films, and PET-MAD relaxed them, and then, with every mass set to 25 u, melted the middle of the stack at 5000 K, held it at 3200 K for 4.5 ps, cooled it to 1400 K in 9 ps and then to 100 K, and relaxed it. r²SCAN at 500 eV (PAW, Γ point, dipole correction) then relaxed it for up to 12 steps, towards 0.12 eV/Å. Atoms tagged 0 stayed where the potentials put them, and those tagged 2 moved as one body. The undoped stacks' and crystalline oxides' values were calculated beforehand in the DFT code, with the same PAW files. A threshold shift is the vacuum step of a blank, which is the same stack with a layer of HfO₂, less this stack's.", "check_against_measurements": "This method missed its check: for six elements, differences between mean shifts were 0.32 V off, where 0.25 was allowed and predicting no change gives 0.44. That supports a large change's direction, and not its size. The other quantities are unchecked. No measured shift was compared for Ca. No measured shift was compared for Po.", "limits": "There is no silicon channel, gate metal or fixed charge, and the layer was put at the interface by hand. The potentials have no explicit long-range electrostatics. PET-MAD's energies favour large dipoles more than r²SCAN's do, so it probably exaggerates differences between layers. The slab's free faces can set its gap. The melt's height is fixed by an assumed volume for each oxide, which the added thickness mostly repeats.", "note": "This is one small glass. Its step scatters from glass to glass by 0.6 to 1.2 V, depending on the layer, so only the mean of many is a prediction. A state's shares are as the DFT code divides it among the atoms, and another division would give other shares.", "zero_of_the_shifts": "The blank only adds HfO₂ to HfO₂, which should shift nothing, yet its vacuum step lies 0.26 ± 0.05 V from that of the stack with no layer, for an unknown cause. So the zero of these shifts is unsure by about that much, and those from the blank were mostly more negative than the measured ones.", "threshold_shift_of_all_cells_V": {"mean": -0.968, "standard_error": 0.074, "cells": 127, "mean_from_the_stack_with_no_layer": -0.707}, "r2SCAN": {"vacuum_step_hafnia_less_silica_eV": -1.674, "slab_gap_eV": 2.874, "highest_filled_state_shares": {"O": 0.95, "Si": 0.04, "Hf": 0.0, "Ca": 0.01, "Po": 0.0}, "lowest_empty_state_shares": {"O": 0.46, "Si": 0.02, "Hf": 0.02, "Ca": 0.01, "Po": 0.49}, "threshold_shift_V": 0.309, "largest_force_left_eV_per_angstrom": 0.477, "dopants": {"Ca": {"effective_coordination_number": 4.61, "oxygen_bond_angstrom": 2.372, "share_of_its_oxygens_on_Si": 0.5, "share_of_its_oxygens_on_Hf": 0.38}, "Po": {"effective_coordination_number": 3.78, "oxygen_bond_angstrom": 2.109, "share_of_its_oxygens_on_Si": 0.5, "share_of_its_oxygens_on_Hf": 0.29}}, "Si_O_Si_bridges": 41, "oxygens_on_one_Si": 15, "O_O_bonds": 0}, "structure_from_the_learned_potentials": {"cell_angstrom": [10.5, 10.5, 29.0], "elements": "O O O O O Si Si O Si Si Si Si O O O O O O Si O O O Si O Si Si O Si Si O O O O O O Si O O O O Si O O O O Si Si Si O O O Si Si Si O O O O O O O Si O O O Si O O Si Si O O Hf O O O Hf Hf O O O O Hf O O Hf O O Hf O Hf O O O Hf O O O O O Hf Hf O O O O O O O Hf O O O O O O O Hf Hf Hf Hf O O O O O Hf O O Hf Hf O O Hf Hf O O Hf Hf O Hf Hf O O Ca O O O Po O O Ca O Po O O Po O O Ca Po Ca O O", "tags": "00011101110100101100001110110011101000110001010010101100001001111000111112211211212111211122221112222112222221121112112221112222221211211211122111111111111111111111", "positions_angstrom": [[0.65, 7.372, 8.597], [7.923, 1.244, 8.826], [8.606, 9.774, 5.813], [6.0, 1.459, 14.97], [3.171, 7.603, 14.107], [7.056, 0.525, 11.384], [7.054, 9.508, 6.255], [9.982, 3.472, 12.561], [7.884, 2.859, 9.138], [5.419, 4.051, 10.77], [3.577, 5.791, 7.188], [3.657, 8.12, 10.367], [9.646, 9.429, 8.12], [1.666, 3.479, 5.261], [5.892, 5.548, 10.451], [0.365, 2.667, 7.359], [4.799, 4.313, 14.863], [3.813, 4.012, 10.541], [6.63, 6.561, 6.991], [2.725, 1.775, 6.882], [2.504, 6.864, 6.589], [7.392, 6.573, 8.435], [6.094, 0.031, 14.181], [0.225, 9.157, 10.552], [9.917, 10.041, 11.632], [6.426, 0.661, 8.563], [6.009, 0.441, 10.121], [9.374, 2.468, 11.488], [10.016, 9.482, 6.552], [9.395, 3.806, 5.488], [9.128, 3.288, 10.108], [5.593, 3.589, 12.302], [5.224, 7.947, 9.78], [0.58, 0.2, 6.369], [3.749, 8.968, 11.781], [1.262, 1.297, 7.372], [8.175, 3.65, 7.801], [7.003, 2.709, 5.562], [6.407, 3.191, 9.764], [6.045, 0.296, 12.586], [0.353, 3.848, 6.212], [1.536, 0.612, 8.801], [5.041, 6.431, 7.279], [4.618, 9.714, 14.276], [3.737, 4.37, 6.442], [10.229, 4.845, 13.448], [5.783, 1.675, 5.871], [3.136, 2.977, 5.877], [10.302, 1.133, 11.503], [4.432, 2.27, 5.144], [1.106, 8.81, 18.729], [7.929, 3.869, 6.214], [2.71, 5.214, 10.204], [0.924, 9.312, 9.067], [6.676, 9.743, 7.828], [6.801, 7.912, 6.086], [5.627, 1.62, 7.505], [6.175, 0.134, 5.429], [7.272, 9.494, 14.521], [0.434, 5.36, 6.829], [0.163, 8.031, 6.136], [6.503, 6.909, 9.874], [2.569, 8.851, 9.395], [7.69, 7.264, 10.945], [9.364, 4.473, 14.756], [0.928, 6.899, 7.042], [2.892, 5.455, 8.619], [7.207, 5.324, 6.104], [4.208, 8.442, 13.237], [0.587, 3.193, 17.172], [1.223, 4.92, 10.626], [10.431, 1.887, 16.46], [10.244, 7.376, 18.204], [1.431, 0.085, 21.843], [10.175, 8.19, 23.853], [8.47, 6.151, 18.273], [8.52, 5.563, 16.197], [3.178, 1.502, 22.327], [9.973, 7.049, 16.237], [10.174, 0.7, 20.012], [6.679, 0.132, 23.798], [2.264, 0.729, 17.795], [10.176, 6.75, 22.33], [1.54, 6.24, 18.294], [9.714, 6.238, 12.73], [8.536, 4.918, 19.879], [4.926, 7.865, 22.04], [1.175, 2.956, 18.719], [1.549, 0.075, 19.629], [4.864, 6.764, 18.261], [4.927, 9.338, 23.428], [8.438, 5.337, 21.844], [3.177, 0.133, 23.799], [8.424, 7.863, 22.042], [3.215, 2.709, 18.302], [3.156, 1.379, 20.15], [6.826, 3.911, 19.461], [6.673, 8.191, 23.856], [4.927, 2.616, 22.036], [6.679, 5.381, 23.799], [4.927, 4.088, 23.427], [1.229, 4.817, 19.825], [7.179, 3.911, 16.425], [10.18, 5.382, 23.803], [3.177, 5.383, 23.801], [3.178, 8.193, 23.854], [8.438, 0.085, 21.844], [1.43, 5.335, 21.844], [10.179, 0.131, 23.801], [2.976, 7.697, 18.652], [7.976, 1.331, 18.025], [8.428, 2.614, 22.041], [3.29, 6.522, 20.27], [3.372, 9.338, 19.752], [3.158, 4.048, 19.861], [1.427, 7.863, 22.043], [10.006, 4.376, 17.388], [6.897, 7.583, 18.424], [3.176, 6.753, 22.329], [6.675, 6.752, 22.33], [1.428, 9.338, 23.429], [6.303, 9.406, 19.064], [6.68, 6.447, 20.171], [1.89, 1.371, 14.35], [4.932, 0.089, 21.843], [10.179, 2.941, 23.851], [8.428, 9.337, 23.429], [6.676, 2.942, 23.852], [1.43, 2.614, 22.039], [1.43, 4.087, 23.428], [8.279, 0.112, 19.499], [3.18, 2.941, 23.853], [8.736, 8.745, 18.702], [4.898, 5.214, 19.64], [6.676, 1.504, 22.328], [10.196, 6.434, 20.148], [4.895, 1.396, 18.062], [8.431, 4.087, 23.428], [4.931, 0.18, 19.732], [6.644, 1.209, 20.266], [6.544, 2.701, 17.876], [10.179, 1.5, 22.327], [4.928, 5.338, 21.842], [10.051, 3.84, 20.319], [2.719, 3.57, 14.327], [2.138, 3.412, 16.57], [8.286, 9.937, 11.376], [5.564, 7.52, 13.114], [6.518, 3.565, 14.204], [1.249, 5.114, 13.876], [4.772, 3.972, 17.968], [0.927, 7.471, 14.229], [3.192, 6.647, 10.865], [0.029, 0.746, 14.709], [6.958, 7.059, 16.542], [10.321, 9.491, 13.109], [2.988, 10.345, 16.035], [7.858, 1.911, 11.807], [3.438, 8.519, 16.823], [10.05, 6.269, 10.314], [7.635, 7.568, 13.16], [4.978, 6.543, 15.574], [1.064, 9.649, 15.605], [7.21, 5.869, 14.304]]}, "structure_after_r2SCAN": {"cell_angstrom": [10.5, 10.5, 29.0], "elements": "O O O O O Si Si O Si Si Si Si O O O O O O Si O O O Si O Si Si O Si Si O O O O O O Si O O O O Si O O O O Si Si Si O O O Si Si Si O O O O O O O Si O O O Si O O Si Si O O Hf O O O Hf Hf O O O O Hf O O Hf O O Hf O Hf O O O Hf O O O O O Hf Hf O O O O O O O Hf O O O O O O O Hf Hf Hf Hf O O O O O Hf O O Hf Hf O O Hf Hf O O Hf Hf O Hf Hf O O Ca O O O Po O O Ca O Po O O Po O O Ca Po Ca O O", "tags": "00011101110100101100001110110011101000110001010010101100001001111000111112211211212111211122221112222112222221121112112221112222221211211211122111111111111111111111", "positions_angstrom": [[0.65, 7.372, 8.597], [7.923, 1.244, 8.826], [8.606, 9.774, 5.813], [6.004, 1.124, 15.344], [2.735, 7.917, 14.012], [6.961, 0.551, 11.431], [7.054, 9.508, 6.255], [10.194, 3.248, 12.488], [7.889, 2.851, 9.126], [5.368, 4.072, 10.614], [3.577, 5.791, 7.188], [3.635, 8.149, 10.323], [9.646, 9.429, 8.12], [1.666, 3.479, 5.261], [5.695, 5.561, 10.139], [0.365, 2.667, 7.359], [4.421, 3.988, 14.609], [3.743, 3.974, 10.54], [6.63, 6.561, 6.991], [2.725, 1.775, 6.882], [2.504, 6.864, 6.589], [7.392, 6.573, 8.435], [6.032, -0.101, 14.267], [0.092, 9.007, 10.498], [9.724, 9.85, 11.557], [6.426, 0.661, 8.563], [5.961, 0.49, 10.135], [9.4, 2.332, 11.442], [10.016, 9.482, 6.552], [9.395, 3.806, 5.488], [9.144, 3.222, 10.106], [5.766, 3.789, 12.128], [5.186, 8.029, 9.699], [0.58, 0.2, 6.369], [3.788, 9.02, 11.719], [1.262, 1.297, 7.372], [8.175, 3.65, 7.801], [7.003, 2.709, 5.562], [6.394, 3.186, 9.684], [6.019, 0.509, 12.736], [0.353, 3.848, 6.212], [1.536, 0.612, 8.801], [5.041, 6.431, 7.279], [4.551, 9.659, 14.254], [3.737, 4.37, 6.442], [10.016, 4.609, 13.43], [5.783, 1.675, 5.871], [3.136, 2.977, 5.877], [10.203, 0.917, 11.454], [4.432, 2.27, 5.144], [0.718, 8.278, 18.603], [7.929, 3.869, 6.214], [2.707, 5.238, 10.206], [0.862, 9.261, 9.05], [6.676, 9.743, 7.828], [6.801, 7.912, 6.086], [5.627, 1.62, 7.505], [6.175, 0.134, 5.429], [7.19, 9.264, 14.342], [0.434, 5.36, 6.829], [0.163, 8.031, 6.136], [6.41, 6.935, 9.795], [2.505, 8.85, 9.398], [7.469, 7.188, 11.029], [8.926, 4.064, 14.506], [0.928, 6.899, 7.042], [2.892, 5.455, 8.619], [7.207, 5.324, 6.104], [4.018, 8.474, 13.214], [0.225, 2.76, 16.991], [1.22, 5.013, 10.678], [9.992, 1.479, 16.324], [9.847, 6.869, 18.134], [1.02, -0.517, 21.705], [9.764, 7.588, 23.715], [8.068, 5.632, 18.134], [8.191, 5.161, 16.067], [2.767, 0.9, 22.188], [9.576, 6.669, 16.132], [9.773, 0.172, 19.885], [6.269, -0.47, 23.66], [1.856, 0.174, 17.633], [9.765, 6.148, 22.192], [1.134, 5.715, 18.185], [9.483, 5.988, 12.7], [8.061, 4.361, 19.725], [4.516, 7.263, 21.901], [0.781, 2.48, 18.528], [1.15, -0.469, 19.489], [4.477, 6.188, 18.103], [4.517, 8.736, 23.29], [8.028, 4.734, 21.706], [2.766, -0.47, 23.661], [8.013, 7.26, 21.904], [2.819, 2.149, 18.132], [2.747, 0.829, 20.0], [6.407, 3.333, 19.184], [6.263, 7.589, 23.718], [4.516, 2.014, 21.898], [6.268, 4.779, 23.66], [4.517, 3.485, 23.289], [0.823, 4.279, 19.685], [6.808, 3.611, 16.279], [9.769, 4.779, 23.665], [2.767, 4.781, 23.663], [2.767, 7.59, 23.716], [8.028, -0.517, 21.706], [1.019, 4.733, 21.706], [9.769, -0.472, 23.663], [2.593, 7.132, 18.555], [7.562, 0.827, 17.889], [8.017, 2.011, 21.903], [2.903, 5.936, 20.129], [2.974, 8.792, 19.612], [2.78, 3.485, 19.68], [1.016, 7.261, 21.905], [9.696, 3.99, 17.118], [6.499, 7.066, 18.317], [2.765, 6.15, 22.19], [6.264, 6.15, 22.192], [1.017, 8.735, 23.291], [5.876, 8.88, 18.873], [6.275, 5.856, 20.034], [1.52, 0.928, 14.217], [4.521, -0.513, 21.705], [9.769, 2.338, 23.712], [8.017, 8.734, 23.29], [6.265, 2.34, 23.714], [1.02, 2.011, 21.901], [1.019, 3.484, 23.29], [7.874, -0.397, 19.364], [2.769, 2.339, 23.715], [8.33, 8.213, 18.642], [4.531, 4.6, 19.446], [6.266, 0.901, 22.19], [9.786, 5.884, 20.024], [4.484, 0.822, 17.897], [8.02, 3.485, 23.29], [4.531, -0.355, 19.588], [6.239, 0.623, 20.151], [6.118, 2.117, 17.47], [9.768, 0.898, 22.189], [4.518, 4.736, 21.704], [9.614, 3.308, 20.084], [2.311, 3.182, 14.181], [1.774, 2.893, 16.382], [8.089, 9.865, 11.339], [5.23, 7.343, 13.254], [6.249, 3.395, 14.081], [0.947, 4.957, 14.1], [4.361, 3.39, 17.731], [0.532, 7.252, 14.201], [3.229, 6.668, 10.86], [-0.335, 0.356, 14.597], [6.588, 6.711, 16.402], [10.034, 9.185, 12.999], [2.546, 9.735, 15.886], [7.862, 1.885, 11.801], [3.001, 7.937, 16.691], [10.009, 6.258, 10.302], [7.33, 7.312, 13.183], [4.604, 6.182, 15.485], [0.555, 9.245, 15.558], [6.84, 5.52, 14.214]]}, "run_times": ["melt and quench of 2 cells with the learned potential PET-MAD, 64 runs (164 atoms): 1,978 to 8,835 s each on 4 vCPUs (AMD EPYC, Intel Xeon).", "r²SCAN relaxation, 127 runs (164 atoms): 495 to 2,556 s each on 16 vCPUs (AMD EPYC, Intel Xeon).", "HSE06 single point, 4 runs (164 atoms): 1,406 to 2,789 s each on 16 vCPUs (Intel Xeon)."]}